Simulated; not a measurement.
{"formula": "CaPd2GaSi", "space_group": "P4/nmm", "property": "plasma frequency and Fermi velocity", "method": {"name": "r²SCAN", "program": "The DFT code and BoltzTraP2 26.3.1", "known_error": "In our tests on 28 metals, its plasma frequencies missed the measured ones by 13% in the median and were mostly too high, most of all in the magnets Fe and FeSn, at 1.7 and 2.6 times the measured."}, "notes": ["BoltzTraP2 interpolated the bands from 1887 irreducible k-points. The sums over the Fermi surface are at 300 K, without spin–orbit coupling. The plasma frequency is Drude's, unscreened. All electrons are taken to have one mean free path λ, which isn't calculated. Correlations that make electrons heavier are left out."], "values": {"plasma_frequency_eV": 5.55, "rms_fermi_velocity_1e5_m_per_s": 6.4, "resistivity_times_mean_free_path_1e-16_ohm_m2": 10.7, "lowest_plasma_frequency_eV": 4.9, "highest_plasma_frequency_eV": 5.85, "resistivity_times_mean_free_path_along_best_axis_1e-16_ohm_m2": 9.18, "resistivity_times_mean_free_path_along_worst_axis_1e-16_ohm_m2": 15.7}, "structure": {"origin_choice": 2, "cell": {"a": 4.199, "c": 10.242}, "sites": [["Ca", "2c", 0.25, 0.25, 0.2462], ["Pd", "2a", 0.75, 0.25, 0], ["Pd", "2c", 0.25, 0.25, 0.6445], ["Ga", "2b", 0.75, 0.25, 0.5], ["Si", "2c", 0.25, 0.25, 0.877]], "relaxed_in": "r²SCAN", "starting_structure": "a calculated one from the Open Quantum Materials Database"}, "ground_state": {"method": "r²SCAN", "program": "dft", "energy_above_hull_meV_per_atom": 4, "magnetic_order": "none"}, "notes_on_the_results": {"notes": ["The plasma frequency is 5.85 eV in the ab plane and 4.90 along c, with a root mean square of 5.55. On their own k-mesh, these sums have 0.52 states per eV and atom at the Fermi level.", "The resistivity times λ is 9.18 × 10⁻¹⁶ Ω m² in the ab plane and 15.7 along c, with a harmonic mean of 10.7."]}, "run_times": {"this_property": ["r²SCAN single point with band energies (10 atoms, 256 k-points, bands at 50 k-points): 19 s on 4 vCPUs (AMD EPYC).", "r²SCAN single point with band energies, 9 runs (10 atoms, 256 k-points): from 11 s (bands at 126 k-points) to 23 s (bands at 944 k-points) on 16 vCPUs (AMD EPYC), summing to 2.9 min.", "BoltzTraP2, band interpolation and Boltzmann transport, 5 runs (10 atoms, 8 bands): from 8 s (50 irreducible k-points) to 42 s (1,887 irreducible k-points) on 4 vCPUs (AMD EPYC), summing to 81 s.", "Together these used 53 vCPU-minutes."]}}